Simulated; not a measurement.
{"formula": "Sr2SiN2", "space_group": "Cmce", "property": "electric field gradients and quadrupole couplings", "method": {"name": "r²SCAN", "program": "dft", "known_error": "In our tests on 74 crystals, 83 quadrupole couplings of various elements lay typically 10% from the measured ones, and within 25% four times in five, though small ones can be far off."}, "notes": ["The gradients are for atoms at rest. Vzz is the tensor's principal value of largest size. A coupling is the size of eQVzz/h, for the isotope's tabulated quadrupole moment Q (Stone, IAEA, INDC(NDS)-0833, 2021). A site's number counts its element's sites in the structure's order."], "caution": "Some of these results are doubtful; see the notes after them.", "values": {"sites": {"Sr1": {"Vzz_1e21_V_per_m2": 5.16, "asymmetry": 0.43, "isotope": "87Sr", "quadrupole_coupling_size_MHz": 38.1, "highest_NQR_line_MHz": 6.25}, "Sr2": {"Vzz_1e21_V_per_m2": 4.38, "asymmetry": 0.02, "isotope": "87Sr", "quadrupole_coupling_size_MHz": 32.3, "highest_NQR_line_MHz": 5.38}, "Si": {"Vzz_1e21_V_per_m2": 7.97, "asymmetry": 0.31}, "N1": {"Vzz_1e21_V_per_m2": -1.93, "asymmetry": 0.13, "Vzz_axis": "at 84° to its shortest bond (to Si)", "isotope": "14N", "quadrupole_coupling_size_MHz": 0.955, "highest_NQR_line_MHz": 0.747}, "N2": {"Vzz_1e21_V_per_m2": -1.72, "asymmetry": 0.28, "Vzz_axis": "at 79° to its shortest bond (to Si)", "isotope": "14N", "quadrupole_coupling_size_MHz": 0.848, "highest_NQR_line_MHz": 0.696}}}, "structure": {"cell": {"a": 5.412, "b": 11.202, "c": 12.011}, "sites": [["Sr", "8f", 0, 0.053, 0.1408], ["Sr", "8f", 0, 0.1424, 0.5688], ["Si", "8f", 0, 0.2353, 0.3278], ["N", "8f", 0, 0.0847, 0.36], ["N", "8f", 0, 0.1629, 0.9342]], "relaxed_in": "r²SCAN", "starting_structure": "a guess, made by putting other elements into another crystal's structure, and relaxing or resizing it with learned potentials"}, "ground_state": {"method": "r²SCAN", "program": "dft", "energy_above_hull_meV_per_atom": 108, "magnetic_order": "none"}, "notes_on_the_results": {"notes": ["By Löwdin's projections, N1's p orbital along the axis of Vzz holds 1.50 electrons, and the two across it 1.41 each on average; N2's p orbital along the axis of Vzz holds 1.50 electrons, and the two across it 1.41 each on average. These counts move charge from anions to cations, so they compare only between sites with like neighbours, and to about 0.03 electron. In our tests an imbalance of under 0.2 electron followed the gradient poorly.", "At Sr1, Sr2 and Si, a coarser mesh of k-points may change the gradient by up to a quarter, or by 0.04 × 10²¹ V/m² where it is small.", "The remaining notes are on the crystal's structure and ground state.", "The ground state's bands, in r²SCAN, touch or overlap only slightly, and that functional can close a real gap."]}, "run_times": {"this_property": ["r²SCAN single point with electric field gradients, 2 runs (20 atoms): 11 s (240 k-points) and 19 s (576 k-points) on 16 vCPUs (AMD EPYC).", "r²SCAN single point (20 atoms, 240 k-points): 17 s on 16 vCPUs (AMD EPYC).", "Together these used 13 vCPU-minutes."]}}